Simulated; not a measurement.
{"material": "amorphous SiO₂/largely crystalline HfO₂ with an oxide layer of 50% Ga and 50% Sn", "family": "dipole layers between amorphous silica and largely crystalline hafnia", "design": {"dopant": "Sn", "codopant": "Ga", "share": 50}, "added_cations_1e14_per_cm2": {"Ga": 3.63, "Sn": 3.63}, "method": "Learned potentials made this structure. NEP89 quenched the two films, and PET-MAD relaxed them, and then, with every mass set to 25 u, melted the middle of the stack at 5000 K, held it at 3200 K for 4.5 ps, cooled it to 1400 K in 9 ps and then to 100 K, and relaxed it. r²SCAN at 500 eV (PAW, Γ point, dipole correction) then relaxed it for up to 12 steps, towards 0.12 eV/Å. Atoms tagged 0 stayed where the potentials put them, and those tagged 2 moved as one body. The undoped stacks' and crystalline oxides' values were calculated beforehand in the DFT code, with the same PAW files. A threshold shift is the vacuum step of a blank, which is the same stack with a layer of HfO₂, less this stack's.", "check_against_measurements": "This method missed its check: for six elements, differences between mean shifts were 0.32 V off, where 0.25 was allowed and predicting no change gives 0.44. That supports a large change's direction, and not its size. The other quantities are unchecked. No measured shift was compared for Ga. No measured shift was compared for Sn.", "limits": "There is no silicon channel, gate metal or fixed charge, and the layer was put at the interface by hand. The potentials have no explicit long-range electrostatics. PET-MAD's energies favour large dipoles more than r²SCAN's do, so it probably exaggerates differences between layers. The slab's free faces can set its gap. The melt's height is fixed by an assumed volume for each oxide, which the added thickness mostly repeats.", "note": "This is one small glass. Its step scatters from glass to glass by 0.6 to 1.2 V, depending on the layer, so only the mean of many is a prediction. A state's shares are as the DFT code divides it among the atoms, and another division would give other shares.", "zero_of_the_shifts": "The blank only adds HfO₂ to HfO₂, which should shift nothing, yet its vacuum step lies 0.26 ± 0.05 V from that of the stack with no layer, for an unknown cause. So the zero of these shifts is unsure by about that much, and those from the blank were mostly more negative than the measured ones.", "threshold_shift_of_all_cells_V": {"mean": 0.035, "standard_error": 0.071, "cells": 122, "mean_from_the_stack_with_no_layer": 0.296}, "r2SCAN": {"vacuum_step_hafnia_less_silica_eV": -0.571, "slab_gap_eV": 3.139, "highest_filled_state_shares": {"O": 0.96, "Si": 0.01, "Hf": 0.01, "Sn": 0.01, "Ga": 0.01}, "lowest_empty_state_shares": {"O": 0.58, "Si": 0.09, "Hf": 0.04, "Sn": 0.25, "Ga": 0.04}, "threshold_shift_V": -0.78, "largest_force_left_eV_per_angstrom": 0.054, "dopants": {"Ga": {"effective_coordination_number": 3.88, "oxygen_bond_angstrom": 1.846, "share_of_its_oxygens_on_Si": 0.38, "share_of_its_oxygens_on_Hf": 0.38}, "Sn": {"effective_coordination_number": 5.47, "oxygen_bond_angstrom": 2.064, "share_of_its_oxygens_on_Si": 0.22, "share_of_its_oxygens_on_Hf": 0.67}}, "Si_O_Si_bridges": 42, "oxygens_on_one_Si": 11, "O_O_bonds": 0}, "structure_from_the_learned_potentials": {"cell_angstrom": [10.5, 10.5, 29.0], "elements": "O O O O Si O O Si O Si O Si O O O O O Si Si O O Si Si Si O Si O O O Si O O O Si Si O O O Si O Si O O Si O Si O O Si O O O O O Si O O O O O O Si O Si Si O O O Si O O Si O O Hf O O O O O Hf O Hf Hf O O O Hf Hf O Hf Hf O O Hf Hf O O O O O O O O O Hf O O Hf Hf O O O O O O O Hf O O O Hf Hf Hf O Hf Hf O O O Hf O O O Hf O O O Hf O Hf O Hf O O O O O Sn O Sn O O Ga O Ga O O O Sn O Ga O Sn O Ga", "tags": "1110101011001110101010100111111101010000011100000000000110011100111100011122121222121121222221111111221212212122121121211121112222122112211121221111111111111111111111", "positions_angstrom": [[1.296, 5.381, 10.648], [7.584, 7.565, 10.173], [3.199, 10.262, 13.905], [5.884, 2.443, 5.638], [2.015, 9.544, 13.048], [0.564, 1.267, 5.553], [8.228, 2.926, 12.408], [8.22, 1.629, 8.438], [9.378, 6.123, 9.205], [2.945, 5.608, 10.54], [4.979, 0.571, 7.403], [3.121, 4.092, 7.821], [9.755, 0.73, 11.804], [0.327, 9.953, 9.57], [2.538, 5.898, 17.57], [8.508, 2.124, 5.398], [0.564, 9.557, 13.716], [9.2, 8.319, 6.015], [1.392, 8.844, 9.034], [8.0, 7.351, 5.409], [5.545, 0.932, 10.023], [5.835, 0.018, 8.656], [10.365, 9.838, 15.157], [1.862, 1.843, 8.915], [3.276, 1.653, 5.769], [4.113, 8.049, 9.114], [8.262, 1.892, 10.027], [3.354, 4.867, 9.171], [8.816, 4.728, 14.3], [0.046, 6.397, 10.331], [7.44, 2.982, 16.499], [0.973, 7.64, 9.965], [7.012, 6.582, 7.686], [8.058, 6.921, 11.657], [3.934, 6.487, 6.308], [2.965, 9.194, 9.276], [9.583, 1.3, 7.635], [5.411, 6.386, 5.613], [4.66, 1.943, 6.588], [0.157, 7.94, 5.366], [6.974, 6.236, 6.085], [1.808, 10.433, 11.673], [3.211, 1.914, 9.849], [7.776, 4.27, 13.189], [1.915, 0.639, 7.824], [9.534, 1.0, 6.031], [1.792, 3.168, 7.953], [2.84, 7.321, 5.448], [8.152, 7.243, 8.646], [7.395, 0.229, 8.25], [2.162, 9.77, 5.563], [4.149, 7.168, 7.749], [7.429, 4.682, 5.767], [3.195, 5.057, 6.533], [1.643, 8.293, 5.946], [7.273, 0.459, 12.252], [3.784, 7.026, 10.337], [9.048, 9.944, 5.764], [7.467, 2.858, 7.68], [7.466, 5.452, 12.064], [6.331, 4.057, 13.986], [8.33, 1.514, 11.628], [4.41, 3.12, 7.677], [1.981, 0.748, 6.178], [4.458, 1.799, 10.798], [0.747, 1.853, 10.056], [5.473, 8.984, 9.033], [4.642, 2.416, 12.206], [7.337, 3.072, 6.072], [9.196, 7.953, 7.618], [1.437, 8.235, 7.542], [0.507, 0.449, 10.851], [5.567, 5.843, 17.769], [9.448, 2.946, 18.246], [2.202, 0.503, 23.206], [0.45, 6.902, 23.63], [4.002, 0.511, 19.668], [2.206, 9.75, 21.622], [5.298, 3.424, 17.887], [5.703, 9.758, 21.618], [9.201, 0.505, 23.204], [5.703, 7.23, 21.819], [9.062, 9.594, 19.448], [5.702, 0.507, 23.203], [4.22, 3.858, 15.449], [9.165, 7.991, 18.107], [5.702, 1.98, 21.813], [6.114, 4.378, 16.222], [7.453, 8.344, 22.102], [7.453, 4.462, 23.575], [5.702, 5.757, 23.207], [0.454, 3.09, 22.104], [3.954, 4.461, 23.579], [0.542, 3.502, 20.066], [5.609, 4.628, 19.516], [7.377, 7.019, 17.993], [7.37, 8.469, 19.889], [7.544, 0.475, 19.81], [0.406, 5.851, 19.138], [0.496, 0.725, 15.68], [0.452, 4.46, 23.575], [9.203, 7.226, 21.809], [7.413, 5.812, 19.6], [7.456, 6.904, 23.629], [7.364, 3.29, 19.833], [7.453, 3.094, 22.101], [2.202, 7.223, 21.816], [0.408, 3.367, 16.006], [3.951, 8.342, 22.106], [9.277, 4.592, 19.428], [7.453, 9.712, 23.577], [0.451, 9.709, 23.573], [2.366, 3.324, 17.758], [2.202, 1.973, 21.814], [1.667, 0.946, 18.581], [9.252, 0.465, 17.943], [3.95, 6.903, 23.634], [3.938, 1.886, 18.196], [9.204, 1.976, 21.815], [8.641, 5.344, 17.478], [3.882, 3.293, 19.976], [2.164, 4.619, 19.451], [3.952, 3.093, 22.104], [3.993, 7.262, 18.234], [3.68, 0.644, 16.655], [2.286, 9.814, 19.534], [2.202, 5.753, 23.208], [5.702, 4.508, 21.62], [3.952, 1.653, 23.63], [3.954, 9.711, 23.579], [4.27, 9.778, 15.434], [7.451, 1.654, 23.628], [9.2, 9.753, 21.619], [0.443, 8.948, 19.962], [5.783, 9.916, 19.458], [9.203, 4.503, 21.618], [0.452, 1.651, 23.633], [3.904, 5.864, 19.726], [0.582, 7.299, 17.532], [2.526, 5.291, 14.247], [9.202, 5.756, 23.202], [6.048, 9.197, 14.554], [0.453, 8.339, 22.101], [2.205, 4.502, 21.623], [3.605, 4.801, 11.734], [3.645, 7.931, 15.768], [5.697, 8.473, 17.886], [0.305, 8.649, 16.143], [2.114, 4.538, 16.084], [6.949, 6.433, 15.822], [7.648, 1.893, 18.262], [4.899, 6.393, 13.722], [0.473, 5.906, 16.081], [6.358, 7.32, 14.365], [7.522, 7.897, 12.882], [7.583, 9.756, 13.562], [9.674, 6.783, 11.663], [5.888, 0.906, 18.006], [8.771, 9.887, 14.874], [0.326, 1.747, 17.335], [2.477, 8.009, 12.844], [3.183, 7.032, 14.178], [4.022, 8.526, 19.934], [4.357, 4.343, 13.451], [2.261, 8.396, 18.1], [9.535, 4.688, 15.961]]}, "structure_after_r2SCAN": {"cell_angstrom": [10.5, 10.5, 29.0], "elements": "O O O O Si O O Si O Si O Si O O O O O Si Si O O Si Si Si O Si O O O Si O O O Si Si O O O Si O Si O O Si O Si O O Si O O O O O Si O O O O O O Si O Si Si O O O Si O O Si O O Hf O O O O O Hf O Hf Hf O O O Hf Hf O Hf Hf O O Hf Hf O O O O O O O O O Hf O O Hf Hf O O O O O O O Hf O O O Hf Hf Hf O Hf Hf O O O Hf O O O Hf O O O Hf O Hf O Hf O O O O O Sn O Sn O O Ga O Ga O O O Sn O Ga O Sn O Ga", "tags": "1110101011001110101010100111111101010000011100000000000110011100111100011122121222121121222221111111221212212122121121211121112222122112211121221111111111111111111111", "positions_angstrom": [[1.276, 5.39, 10.685], [7.589, 7.654, 10.121], [3.189, 9.988, 13.899], [5.884, 2.443, 5.638], [1.986, 9.455, 12.963], [0.564, 1.267, 5.553], [8.192, 2.906, 12.324], [8.22, 1.629, 8.438], [9.349, 6.112, 9.213], [2.916, 5.632, 10.499], [4.979, 0.571, 7.403], [3.121, 4.092, 7.821], [9.754, 0.73, 11.794], [0.321, 9.94, 9.58], [2.39, 5.744, 17.302], [8.508, 2.124, 5.398], [0.499, 9.458, 13.558], [9.2, 8.319, 6.015], [1.389, 8.842, 9.033], [8.0, 7.351, 5.409], [5.53, 0.926, 10.013], [5.835, 0.018, 8.656], [10.281, 9.866, 14.958], [1.862, 1.843, 8.915], [3.276, 1.653, 5.769], [4.112, 8.049, 9.112], [8.29, 1.901, 10.003], [3.27, 4.978, 9.086], [8.747, 4.864, 14.013], [0.027, 6.396, 10.338], [7.272, 2.784, 16.12], [0.961, 7.615, 9.924], [7.012, 6.582, 7.686], [8.028, 6.924, 11.562], [3.934, 6.487, 6.308], [2.96, 9.19, 9.278], [9.583, 1.3, 7.635], [5.411, 6.386, 5.613], [4.66, 1.943, 6.588], [0.157, 7.94, 5.366], [6.974, 6.236, 6.085], [1.839, 10.462, 11.655], [3.212, 1.926, 9.83], [7.709, 4.296, 12.967], [1.915, 0.639, 7.824], [9.534, 1.0, 6.031], [1.792, 3.168, 7.953], [2.84, 7.321, 5.448], [8.152, 7.243, 8.646], [7.395, 0.229, 8.25], [2.162, 9.77, 5.563], [4.149, 7.168, 7.749], [7.429, 4.682, 5.767], [3.195, 5.057, 6.533], [1.643, 8.293, 5.946], [7.237, 0.428, 12.12], [3.794, 7.034, 10.342], [9.048, 9.944, 5.764], [7.467, 2.858, 7.68], [7.411, 5.43, 11.797], [6.275, 4.084, 13.76], [8.325, 1.486, 11.585], [4.41, 3.12, 7.677], [1.981, 0.748, 6.178], [4.429, 1.755, 10.8], [0.743, 1.846, 10.045], [5.466, 8.986, 9.024], [4.587, 2.336, 12.224], [7.337, 3.072, 6.072], [9.196, 7.953, 7.618], [1.437, 8.235, 7.542], [0.514, 0.449, 10.853], [5.423, 5.784, 17.48], [9.282, 2.88, 17.853], [2.04, 0.356, 22.827], [0.287, 6.755, 23.251], [3.863, 0.424, 19.33], [2.043, 9.603, 21.243], [5.198, 3.349, 17.573], [5.541, 9.61, 21.24], [9.039, 0.357, 22.825], [5.54, 7.083, 21.44], [8.915, 9.489, 19.06], [5.54, 0.36, 22.824], [4.145, 3.836, 15.232], [8.99, 7.879, 17.742], [5.54, 1.833, 21.434], [6.093, 4.304, 15.96], [7.291, 8.197, 21.723], [7.291, 4.314, 23.196], [5.54, 5.609, 22.828], [0.292, 2.942, 21.725], [3.791, 4.314, 23.2], [0.378, 3.368, 19.684], [5.464, 4.55, 19.189], [7.207, 6.945, 17.66], [7.175, 8.361, 19.457], [7.371, 0.359, 19.432], [0.213, 5.728, 18.781], [0.4, 0.798, 15.364], [0.29, 4.312, 23.196], [9.041, 7.078, 21.43], [7.269, 5.706, 19.27], [7.293, 6.757, 23.25], [7.216, 3.156, 19.465], [7.291, 2.947, 21.722], [2.04, 7.075, 21.437], [0.261, 3.398, 15.676], [3.789, 8.195, 21.727], [9.096, 4.48, 19.08], [7.29, 9.565, 23.198], [0.289, 9.562, 23.194], [2.17, 3.157, 17.389], [2.04, 1.826, 21.436], [1.391, 0.845, 18.381], [9.123, 0.386, 17.605], [3.788, 6.755, 23.255], [3.84, 1.818, 17.873], [9.041, 1.828, 21.436], [8.364, 5.192, 17.118], [3.702, 3.169, 19.6], [1.994, 4.487, 19.118], [3.79, 2.946, 21.725], [3.837, 7.128, 17.906], [3.375, 0.482, 16.484], [2.14, 9.735, 19.18], [2.04, 5.606, 22.829], [5.54, 4.361, 21.242], [3.79, 1.506, 23.251], [3.792, 9.564, 23.2], [4.254, 9.575, 15.498], [7.289, 1.507, 23.249], [9.038, 9.606, 21.24], [0.291, 8.766, 19.539], [5.607, 9.82, 19.093], [9.041, 4.355, 21.239], [0.29, 1.504, 23.254], [3.744, 5.74, 19.421], [0.447, 7.292, 17.288], [2.413, 5.206, 13.959], [9.04, 5.608, 22.823], [5.945, 9.157, 14.395], [0.291, 8.192, 21.722], [2.042, 4.354, 21.244], [3.655, 4.66, 11.511], [3.565, 7.692, 15.584], [5.432, 8.492, 17.415], [0.213, 8.754, 16.023], [1.966, 4.492, 15.78], [6.82, 6.412, 15.559], [7.519, 1.762, 17.885], [4.781, 6.354, 13.434], [0.354, 5.957, 15.793], [6.194, 7.29, 14.132], [7.436, 7.869, 12.763], [7.464, 9.724, 13.44], [9.643, 6.814, 11.644], [5.731, 0.793, 17.59], [8.688, 9.908, 14.696], [0.241, 1.756, 17.048], [2.342, 7.915, 12.617], [3.071, 6.961, 13.944], [3.909, 8.413, 19.577], [4.29, 4.29, 13.278], [2.164, 8.305, 17.769], [9.443, 4.741, 15.66]]}, "run_times": ["melt and quench of 2 cells with the learned potential PET-MAD, 64 runs (166 atoms): 2,485 to 5,979 s each on 4 vCPUs (AMD EPYC, Intel Xeon).", "r²SCAN relaxation, 128 runs (166 atoms): 150 to 1,558 s each on 16 vCPUs (AMD EPYC, Intel Xeon).", "HSE06 single point, 4 runs (166 atoms): 434 to 637 s each on 16 vCPUs (AMD EPYC)."]}